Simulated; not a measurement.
{"formula": "AmV(PO4)2", "space_group": "C2/m", "property": "refractive index and optical absorption", "method": {"name": "r²SCAN+U by independent particles, moved to HSE06's gap, without excitons, local fields, phonons or spin–orbit coupling", "program": "dft", "known_error": "We have no test on magnets, and in our tests on 54 other crystals with direct gaps over 1.2 eV, it missed the refractive index measured below the gap by 3% on average."}, "notes": ["Spin–orbit coupling, which is left out, splits a partly filled f shell, and may change the gap and this spectrum markedly.", "HSE06 can hold up moments and open a false gap in a compound that is really a metal, as many with one d electron or a mixed valence are.", "The onsets share the error of HSE06's gap. We have no test on such magnets, and in our tests on four magnetic dioxides of actinides HSE06 missed the measured gap by 0.3 eV on average.", "The remaining notes are on the crystal's structure and ground state.", "Nearly all the compounds of Am from which the hull is built are copies of like elements' compounds, so a missing competing phase is likelier than usual.", "A partly filled 5f shell has several states in r²SCAN, and a calculation can end in one that is up to 0.1 eV per atom above the lowest, with another gap and another ranking of the magnetic orders. In our tests against measurement, r²SCAN bound trivalent americium too weakly, by about 0.8 eV for each Am atom, and tetravalent by 0.4. So it can make americium divalent where it really isn't.", "The ground state's moments on americium are the spins alone, without the orbital moments that spin–orbit coupling brings. In trivalent americium, the usual kind, the orbital moment cancels the spin, so americium may really have no moment.", "r²SCAN puts the filled 5f levels of americium too high and the empty ones too low, so the real gap may be much wider than r²SCAN's, as it was by 1.5 to 2 eV in our tests of three dioxides.", "r²SCAN+U can choose the wrong magnetic order, or give one to a crystal that really has none."], "caution": "The crystal's structure or ground state is in some doubt; see the notes after the results.", "structure": {"cell": {"a": 7.937, "b": 5.226, "c": 7.126, "beta": 94.18}, "sites": [["Am", "2a", 0, 0, 0], ["V", "2c", 0, 0, 0.5], ["P", "4i", 0.3679, 0, 0.7278], ["O", "4i", 0.2395, 0, 0.56], ["O", "4i", 0.2991, 0, 0.9228], ["O", "8j", 0.0214, 0.2556, 0.2831]], "relaxed_in": "r²SCAN+U (U = 1 eV on V)", "starting_structure": "a guess, made by putting other elements into another crystal's structure, with its cell estimated from like compounds, by learned potentials and a fit to DFT's volumes"}, "values": {"refractive_index_at_long_wavelengths": 1.8, "electronic_permittivity": 3.23, "refractive_index_at_589_nm": 1.84, "refractive_index_at_589_nm_by_polarisation": {"at 25° from b": 1.81, "at 48° from c": 1.82, "at 44° from a": 1.88}, "birefringence_at_long_wavelengths": 0.065, "birefringence_at_589_nm": 0.074, "abbe_number": null, "onset_of_direct_absorption_at_1_per_μm_eV": 2.69, "onset_above_band_gap_eV": 0.03, "onset_of_direct_absorption_at_10_per_μm_eV": 5.83, "direct_absorption_at_589_nm_per_μm": 0, "efficiency_of_an_ideal_solar_cell_0.5_μm_thick_by_direct_absorption_percent": 5.2}, "ground_state": {"method": "r²SCAN+U", "program": "dft", "energy_above_hull_meV_per_atom": 22, "magnetic_order": "antiferromagnetic"}, "notes_on_the_results": {"notes": ["Every transition is moved up by 2.08 eV, which makes the least direct gap 2.69 eV, as in HSE06. The band gap in HSE06 is 2.67 eV, and without phonons nothing is absorbed between the two.", "The transition across r²SCAN+U's least direct gap is forbidden or nearly so: its Kane energy 2|p|²/m is under 0.01 eV. No transition at that point up to 3.0 eV higher has a mean Kane energy of 1 eV.", "The polarisations' onsets lie close together: their spread, from where one reaches 1 per μm to where all do, is 0.08 eV.", "Up to 10 eV, the mean ε₂, smoothed by 0.1 eV, has 5 peaks, of which the lowest in energy and the most prominent are 0.48 at 2.8 eV, 1.5 at 6.2 eV, 2.1 at 7.5 eV and 2.1 at 8.5 eV.", "The mean index rises by 0.0585 from 656 to 486 nm, for an Abbe number of 14.3, which doesn't count, since the crystal absorbs at or near those wavelengths.", "Sunlight (AM1.5G) offers 4.3 mA/cm² above the band gap of 2.67 eV, of which a film 500 nm thick on a mirror, with no reflection at its front, absorbs 2.4. With only the radiative loss of a perfect absorber with that gap, a film's efficiency would be 5.2%. That is as uncertain as the absorption near the edge.", "The shift exceeds the gap that it corrects, so the strength of the absorption near the edge is uncertain. Where that absorption is strong, the index is uncertain too, even at long wavelengths. In a magnet one shift for all transitions is crude, and those within an ion's own shell, which colour many such crystals, are missing. Its magnetic order, with its orbitals, has less symmetry than the given structure, and so adds to any difference between polarisations. Domains, or warmth, would average that part out. With Am, spin–orbit coupling could lower the edge by anything from almost nothing to about 1.2 eV, and no value from this spectrum is corrected for that. If p, d or f levels of Am form a band edge, spin–orbit coupling mixes them, which can brighten a weak or forbidden transition, though not one that parity forbids. r²SCAN+U misplaces the f levels of Am, so the transitions from or to them are unreliable.", "The remaining notes are on the crystal's structure and ground state.", "In its magnetic order, a distortion strains the crystal by up to 0.2%, which is averaged out in the structure that is given."]}, "run_times": {"this_property": ["HSE06 single point with band energies, 2 runs (24 atoms, 30 k-points, bands at 7 k-points, spin-polarised): 18 to 20 min each on 16 vCPUs (Intel Xeon).", "PBEsol+U single point, 2 runs (24 atoms, 12 k-points, spin-polarised): 15 to 21 s each on 4 vCPUs (Intel Xeon).", "PBEsol+U search for the lowest filling of the orbitals (24 atoms, 12 k-points, spin-polarised, light settings): 2.0 min on 4 vCPUs (Intel Xeon).", "r²SCAN+U single point with independent-particle optics, 2 runs (24 atoms, 144 k-points, spin-polarised): 3.1 min (1 k-point for the optics, 65 empty bands) and 17 min (101 empty bands, k·p interpolation between the k-points) on 16 vCPUs.", "Together these used 16 vCPU-hours."]}}